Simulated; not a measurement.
{"formula": "Al2O3", "space_group": "R-3c", "property": "point defect", "of": {"defect": "interstitial Li"}, "method": {"name": "HSE06 supercell at one k-point, with the atoms relaxed from where r²SCAN left them after a search in PBEsol, and corrected for its size, with r²SCAN's changes of energy in a larger supercell of 190 atoms", "program": "VASP 6.6.1, with our DFT code for the band gap and the permittivities, and pydefect 0.10.1 for the correction", "known_error": "This sort of defect wasn't checked systematically, but donors' levels deeper than 0.1 eV were 0.3 eV from measured ones on average, and anion vacancies' 0.5 eV; those tests had no larger supercell and no relaxation in the hybrid."}, "notes": ["Charges from +1 to −1 were calculated, in a supercell of 80 atoms whose images lie 9.5 Å apart. There, at one mean-value k-point, away from Γ, VASP relaxed five defect structures with PBEsol, and then, with r²SCAN, the best at each charge that the defect held. A relaxation stops, often at its first step in the second functional, once it is predicted to gain under 4 meV more in the first or 8 meV in the second, and that gain is counted. One that runs out of steps may have up to 50 meV left. The size correction (after Kumagai and Oba) uses a static permittivity of 9.3 to 11.3 by axis.", "Only the nearest neighbours are listed, so longer bonds may be left out.", "The remaining notes are on the crystal's structure and ground state.", "The gap in r²SCAN is typically 20 to 30% too narrow, by our tests."], "caution": "Some of these results are doubtful; see the notes after them.", "values": {"host_band_gap_eV": 8.09, "stable_charges": [1, 0], "transition_levels": [{"charges": "+1/0", "above_valence_band_eV": 8.04, "below_conduction_band_eV": 0.05, "kind": "shallow donor"}]}, "structure": {"cell": {"a": 4.759, "c": 12.995}, "sites": [["Al", "12c", 0, 0, 0.1481], ["O", "18e", 0.3064, 0, 0.25]], "relaxed_in": "r²SCAN", "starting_structure": "a measured one from the Crystallography Open Database"}, "ground_state": {"method": "r²SCAN", "program": "our DFT code", "energy_above_hull_meV_per_atom": 0, "magnetic_order": "none"}, "notes_on_the_results": {"notes": ["VASP then relaxed the perfect cell and two of the defect's structures in HSE06, on the same lattice. The perfect cell's atoms hardly moved. The valence-band top is the perfect cell's highest level, moved by r²SCAN's step from its k-point to the true top, and the gap of 8.1 eV is HSE06's by our DFT code.", "With r²SCAN, VASP also relaxed the states that are stable or nearly so in a larger supercell, of 190 atoms whose images lie 12.7 Å apart, and corrected them likewise. That changed their energies by +0.01 eV at +1. HSE06 wasn't run in that cell, and its energies at those charges are given the same changes.", "As the Fermi level rises through the gap, the defect's charge goes from +1 to 0. (+1/0) is shallow: no deeper state of its electron was found, and a hydrogen-like model with a calculated band mass of 0.39 free-electron masses binds it by roughly 0.054 eV. No negative state was found to be stable in the gap.", "Counting from the valence-band top, the study from r²SCAN's energies, in the same gap, has (+1/0) shallow, about 0.054 eV from the conduction-band bottom by a hydrogen-like model.", "At a charge of +1, it has 6 O at 1.92 to 1.96 Å and 2 Al at 2.14 Å.", "In HSE06 some of the charge is in a band at a charge of 0, so that state is left out.", "The defect's own relaxation in HSE06 gained 0.00 eV at +1.", "These further numbers aren't settled. A state at a charge of 0 isn't counted, since some of the charge is in a band. If it is counted, then by HSE06's own states, at +1 and 0, (+1/0) lies 0.51 eV inside the conduction band. The energy of so spread an electron depends on the cell. At its one k-point, the perfect crystal's lowest empty level lies 0.95 eV above the conduction-band bottom, and the electron gains up to 0.19 eV by exchange with itself.", "A shallow level's depth isn't the hybrid's own, since the model takes its mass and permittivity from the study in r²SCAN. HSE06 often makes so wide a gap too narrow, by a few tenths of an eV or, in the widest, by over 2 eV, so levels may lie further from one edge or both than is given, and one just inside the true gap may be missed."]}, "run_times": {"this_property": ["Our DFT code, r²SCAN single point (10 atoms, 100 k-points): 6 s on 4 vCPUs (Intel Xeon).", "Our DFT code, HSE06 single point with band energies (10 atoms, 4×4×4 k-mesh, bands at 1 k-point): 9 s on 16 vCPUs (AMD EPYC).", "Our DFT code, r²SCAN single point with band energies (10 atoms, 6×6×6 k-mesh, bands at 4 k-points): 5 s on 4 vCPUs (Intel Xeon).", "Our DFT code, r²SCAN DFPT Γ-point phonons, permittivity and Born charges with their ground state (10 atoms, 100 k-points, 100-point k-mesh for the density and further k-points of its own for the field's response): 9 s on 16 vCPUs (AMD EPYC).", "pydefect, finite-size charge corrections, 10 runs: 2 to 3 s each on 4 vCPUs, summing to 22 s.", "Its runs, timed or not, include those on the perfect crystal, and the semilocal search for the defect's structures."]}}